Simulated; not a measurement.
{"formula": "Mn3O5(OH)", "space_group": "Cm", "property": "effective masses", "method": {"name": "r²SCAN+U without spin–orbit coupling or phonons, as the bare bands' conductivity masses, averaged over each edge's carriers at 300 K", "program": "The DFT code and BoltzTraP2 26.3.1", "known_error": "We have no test on magnets, whose masses depend strongly on the functional and the U."}, "notes": ["A carrier's mass is the harmonic mean over directions.", "The distance to the next band is the least at one k-point, among the states within 0.1 eV of the edge.", "A density-of-states mass is that of one band with both spins which would hold as many carriers.", "The moments are held in their order, which a real crystal may have lost at 300 K. Another order, even of nearly the same energy, can halve or double a heavy mass.", "These masses can depend strongly on the U, and with the same U two codes differed by a quarter in one of our tests. Real carriers in such a crystal may hop as small polarons, which are left out.", "Coordinates of k are in the reciprocal axes of the conventional cell.", "The remaining notes are on the crystal's structure and ground state.", "In our tests on oxides, the gap in r²SCAN with a U missed measured ones by 0.5 eV on average, and was about as often too wide as too narrow.", "r²SCAN+U can choose the wrong magnetic order, or give one to a crystal that really has none."], "caution": "Some of these results are doubtful; see the notes after them.", "values": {"electron_mass_mₑ": 3.0, "electron_masses_by_direction_mₑ": {"at 34° from the normal to the ab plane": 1.7, "along b": 2.5, "at 17° from [10−1]": 37}, "electron_density_of_states_mass_mₑ": 5.7, "effective_density_of_conduction_states_at_300_K_per_cm3": 3.4e+20, "conduction_bottom_at": "near k = (0.58, 0.37, −0.12)", "distance_to_the_next_conduction_band_of_its_spin_eV": 0.2, "distance_to_the_conduction_bottom_of_the_other_spin_eV": 0.27, "hole_mass_mₑ": 2.2, "hole_masses_by_direction_mₑ": {"at 25° from [10−1]": 1.0, "along b": 5.6, "at 30° from [101]": 5.8}, "hole_density_of_states_mass_mₑ": 2.7, "effective_density_of_valence_states_at_300_K_per_cm3": 1.1e+20, "valence_top_at": "near k = (0.5, 0, 0.29)", "distance_to_the_next_valence_band_of_its_spin_eV": 0.33, "distance_to_the_valence_top_of_the_other_spin_eV": 0.71}, "structure": {"cell": {"a": 14.408, "b": 2.873, "c": 4.488, "beta": 93.67}, "sites": [["Mn", "2a", 0, 0, 0], ["Mn", "2a", 0.3076, 0, 0.0398], ["Mn", "2a", 0.6538, 0, 0.5016], ["O", "2a", 0.1026, 0, 0.6941], ["O", "2a", 0.2125, 0, 0.3024], ["O", "2a", 0.421, 0, 0.8356], ["O", "2a", 0.5565, 0, 0.2171], ["O", "2a", 0.7621, 0, 0.8041], ["O", "2a", 0.8667, 0, 0.2729], ["H", "2a", 0.8539, 0, 0.4847]], "relaxed_in": "r²SCAN+U (U = 1.7 eV on Mn)", "starting_structure": "a calculated one from the Materials Project"}, "ground_state": {"method": "r²SCAN+U", "program": "dft", "energy_above_hull_meV_per_atom": 17, "magnetic_order": "ferrimagnetic"}, "notes_on_the_results": {"notes": ["The gap of these bands, 0.99 eV, is well under HSE06's, 2.19, but HSE06 can overstate the gaps of such compounds, so either may be the nearer."]}, "run_times": {"this_property": ["r²SCAN+U single point with band energies, 6 runs (10 atoms, 450 k-points, spin-polarised): from 9 s (bands at 153 k-points) to 28 s (bands at 320 k-points) on 16 vCPUs, summing to 93 s.", "BoltzTraP2, band interpolation and Boltzmann transport (10 atoms, 5 bands, 680 irreducible k-points): 16 s on 4 vCPUs (AMD EPYC).", "Together these used 26 vCPU-minutes."]}}